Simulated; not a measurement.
{"formula": "ErFeO3", "space_group": "Pnma", "property": "relaxed structure and ground state", "method": {"name": "r²SCAN+D4", "program": "our DFT code", "in_general": "The crystal is relaxed with density functional theory in our DFT code, a plane-wave PAW code, using r²SCAN+D4, with spin. That is r²SCAN, a meta-GGA functional, with the D4 correction for dispersion forces. DFT starts from a learned potential's guess (PET-MAD or PET-OMat) where that lies near the starting structure, and from the starting structure too where the guess goes far. A few collinear magnetic orders are tried wherever a moment survives, and the relaxation keeps the starting symmetry unless such an order lowers it. All this is at 0 K, for perfectly ordered crystals, without zero-point energy, spin–orbit coupling or a Hubbard U. D4 adds an attraction between pairs of atoms, whose strength goes by their elements, their numbers of neighbours and their estimated charges, and a term for triples. For many elements the pairs' strength can change abruptly with the number of neighbours, which put steps of up to 40 meV per atom in the energies of their measured crystals as we scaled the cells. Such steps turned up with Be, Na, Mg, K, Ca, Cr, Mn, Fe, Co, Ni, Rb, Sr, Tc, Ru, Pd, In, Sn, Cs, Ba, Eu, Re, Os, Tl and Pb, though seldom with some of them. Smaller ones, of up to about 7 meV per atom, also turned up with some of the other elements, most often Mo and W.", "caveats": ["Holding 4f in the core leaves false steps in formation energy. Beyond La's own error against measurement, our sesquioxides in plain r²SCAN are bound too weakly by 0.4 eV for each Pr, 0.25 for Nd and 0.1 for Sm, and too strongly by up to 0.1 for Tb to Er and 0.2 for Tm.", "The steps are smaller in alloys. The energy above competing phases mostly cancels these steps. A frozen 4f shell overstates the lanthanides' contraction. In our r²SCAN tests against measured cells, insulators' volumes were typically 2% too large with Pr or Nd and 1 to 2% too small with Dy to Tm, against 0.5% too large with Y, La or Lu.", "Our PAW files hold the 4f electrons of Er in the core, as those of a trivalent ion, so its 4f moments and levels are left out unless a method treats that shell by name."]}, "notes": ["Er is calculated as trivalent, with its 4f electrons held in the core, so their moment and levels are left out. Its PAW file is pslibrary's, regenerated by Quantum ESPRESSO 7.5's atomic code with an added f projector that was set by agreement with VASP.", "Holding 4f in the core leaves false steps in formation energy. Beyond La's own error against measurement, our sesquioxides in plain r²SCAN are bound too weakly by 0.4 eV for each Pr, 0.25 for Nd and 0.1 for Sm, and too strongly by up to 0.1 for Tb to Er and 0.2 for Tm. Gd's and Lu's, with 4f in the valence, are 0.15 and 0.2 too weak on that scale. The steps are smaller in alloys. The energy above competing phases mostly cancels these steps. A frozen 4f shell overstates the lanthanides' contraction. In our r²SCAN tests against measured cells, insulators' volumes were typically 2% too large with Pr or Nd and 1 to 2% too small with Dy to Tm, against 0.5% too large with Y, La or Lu.", "The dispersion term of r²SCAN+D4 can change abruptly with an atom's number of neighbours. As we scaled measured crystals' cells, this put steps of up to 39 meV per atom in the energies of some with Fe. We didn't check this crystal or its elements' references for such a step. One could make its cell and energy wrong."], "structure": {"cell": {"a": 5.565, "b": 7.538, "c": 5.201}, "sites": [["Er", "4c", 0.0733, 0.25, 0.4788], ["Fe", "4a", 0, 0, 0], ["O", "4c", 0.457, 0.25, 0.6183], ["O", "8d", 0.1934, 0.5602, 0.6901]], "relaxed_in": "r²SCAN+D4", "starting_structure": "a measured one from the Crystallography Open Database", "before_relaxation": {"space_group": "Pnma", "cell": {"a": 5.582, "b": 7.591, "c": 5.263}, "sites": [["Er", "4c", 0.0691, 0.25, 0.4815], ["Fe", "4a", 0, 0, 0], ["O", "4c", 0.4594, 0.25, 0.6137], ["O", "8d", 0.1941, 0.5573, 0.691]]}}, "values": {"volume_Å3_per_atom": 10.91, "density_g_per_cm3": 8.25, "band_gap_eV": 1.63, "least_direct_gap_eV": 1.63, "magnetic_order_without_4f_moments": "antiferromagnetic", "net_spin_moment_without_4f_moments_μB_per_formula_unit": 0.0, "largest_atomic_spin_moment_without_4f_moments_μB": 3.79}, "measured": ["Measured at an unlisted temperature: a = 5.582 Å, b = 7.591 Å and c = 5.263 Å (Marezio et al., Acta Crystallographica B 26, 2008, 1970; COD 2107087). The relaxed volume is 2.2% smaller. In the measured cell, the relaxed fractional coordinates put every atom within 0.03 Å of its measured place."], "notes_on_the_results": {"notes": ["Relaxed ErFeO₃: space group Pnma, 20 atoms in the primitive cell, 10.91 Å³ per atom, 8.25 g/cm³", "Neighbours: Er has 8 O at 2.19 to 2.67 Å [1 more O at 3.17 Å]. Fe has 6 O (2 at 1.99, 2 at 2.00 and 2 at 2.02 Å) [FeO₆ octahedron]. O1 has 2 Fe at 2.00 Å and 2 Er at 2.19 and 2.26 Å. O2 has 2 Fe at 1.99 and 2.02 Å (143° apart) and 3 Er (1 at 2.24, 1 at 2.45 and 1 at 2.67 Å). The shortest Er–Fe distance is 3.03 Å, Er–Er 3.66 Å and Fe–Fe 3.77 Å.", "Formation energy: −2.905 eV per atom, from hcp Er (space group P6_3/mmc), ferromagnetic bcc Fe (space group Im-3m) and O₂ molecules.", "Magnetism: antiferromagnetic, with no net moment. Spins are opposed in all of the Fe–Fe pairs at 3.77 Å and in all at 3.81 Å. The spins form alternating (110) layers, 2.2 Å apart. The pairs that O bridges at over 140° are Fe–O–Fe at 3.77 Å (141°) and 3.81 Å (143°), all opposed. The moments within atomic spheres, whose radii are about 0.4 of each atom's shortest bond and so grow with it, are Fe ±3.79 μB. Er's 4f moment is left out, since its 4f electrons are held in the core.", "This is the lowest state found from 18 collinear starts. On the structure relaxed from parallel spins, rougher runs with fewer k-points give the states these energies in meV per Fe, by the share of Fe–Fe pairs that are opposed: this order (all at 3.79 Å, all at 3.82 Å and none at 5.23 Å), −274; half at 3.79 Å, all at 3.82 Å and none at 5.23 Å, −238; none at 3.79 Å, all at 3.82 Å and none at 5.23 Å, −200; all at 3.79 Å, half at 3.82 Å and none at 5.23 Å, −194; parallel, 0. With each relaxed and with the full k-points, this state lies 283 meV per Fe below parallel spins. The list leaves out further states, from −191 up.", "Band gap (r²SCAN+D4): 1.63 eV, direct, at the zone-boundary point k = (0, 0.5, 0.5). Here k is in the reciprocal axes of the conventional cell."]}, "run_times": {"this_calculation": ["The learned potential PET-OMat, first guess at the structure, which DFT may not use (20 atoms): 5 s on 4 vCPUs (AMD EPYC).", "Our DFT code, r²SCAN+D4 single point, 5 runs (20 atoms): from 8 s (72 k-points, light settings) to 43 s (72 k-points, spin-polarised, light settings) on 4 vCPUs, summing to 2.6 min.", "Our DFT code, r²SCAN+D4 single point, 19 runs (spin-polarised): from 8 s (20 atoms, 72 k-points, light settings) to 61 s (40 atoms, 36 k-points, light settings) on 16 vCPUs, summing to 6.5 min.", "Our DFT code, r²SCAN+D4 relaxation, 2 runs (20 atoms, spin-polarised, 7 steps): 59 s (54 k-points) and 68 s (90 k-points) on 16 vCPUs (AMD EPYC).", "Our DFT code, r²SCAN+D4 single point with band energies, 2 runs (20 atoms, 200 k-points, spin-polarised): 30 s (bands at 101 k-points) and 48 s (bands at 10 k-points) on 16 vCPUs.", "Together these used 2.8 vCPU-hours."]}}